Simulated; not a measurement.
{"material": "amorphous Ge₂₂Sb₁₄Sn₅Se₅₉", "family": "infrared chalcogenide glasses", "design": {"base": "Se", "second": "Ge", "second_percent": 22, "third": "Sn", "third_percent": 5, "fourth": "Sb", "fourth_percent": 14}, "nominal_atomic_percent": {"Ge": 22.0, "Sb": 14.0, "Se": 59.0, "Sn": 5.0}, "method": "A learned potential (a NEP) cooled 6 melts of about 100 atoms (starting temperature 1200 K) at 0.7 K/ps, under 0.3 GPa, and another, PET-MAD, annealed them. r²SCAN+rVV10 then relaxed each glass's atoms and volume at 0 K. The melts were cooled under a load, which was chosen to bring six trial glasses near their measured densities. So fast a quench leaves more disorder than a real glass has, and the composition may really crystallise or unmix. VASP then calculated the cells in r²SCAN+rVV10 at one k-point, without spin. A cell counts as relaxed if no force is over 0.15 eV/Å. A learned potential proposes how the ions follow a strain or a field, and directions in which it slides are pinned. That can leave one cell's modulus a fifth too high. The moduli are Voigt's averages, an upper bound. Neighbours are counted within 0.4 Å of the sum of their covalent radii but not across four-membered rings, and their means are over the atoms. The mean bond length averages each kind of bond's median. The formation energy is from the elements' crystals and molecules, whose runs had their own cutoff and k-meshes, with no correction. The electrons' responses are plain r²SCAN's. The spectrum is of independent electrons on a finer mesh, with the empty bands raised by HSE06's shift. Tauc's line is fitted where α is 100,000 to 400,000 per cm. The index is at 1550 nm, from that spectrum alone. The index leaves out the defects' absorption, below the Tauc gap or under 0.25 eV in r²SCAN. A nearly gapless cell's index can be a fifth from the others'.", "check_against_measurements": {"summary": "Against measurements on chalcogenide films and glasses, this method's mean error, and its root-mean-square error in a change, were: density 3% low and 4% (32 cases, and 1 with no value); Young's modulus 14% low and 20% (32 cases); index 7% high and 11% (18 cases); dielectric constant κ 4% high and 24% (8 cases, and 2 with no value); Tauc gap 22% low and 29% (27 cases). Over amorphous materials of all sorts, they were 1% high and 2% for 50 bond lengths, and 1% high and 13% for 53 coordination numbers. Between like materials the Tauc gap did no better than predicting no change. There were too few cases to judge dielectric constant κ. No formation energy or thermal conductivity was compared.", "properties": {"density": {"bar": "met", "least_change_taken_as_resolved": "10%"}, "Young's modulus": {"bar": "missed, with an error in a change of 20%, against a bar of 13% and 44% for predicting no change", "least_change_taken_as_resolved": "22%"}, "refractive index": {"bar": "missed, with an error in a change of 11%, against a bar of 3.5% and 22% for predicting no change", "least_change_taken_as_resolved": "13%"}, "mean bond length": {"bar": "missed, with an error in a change of 2.7% among films, against a bar of 2% and 22% for predicting no change", "least_change_taken_as_resolved": "4%"}, "mean coordination number": {"bar": "missed, with an error in a change of 13% (15% among films), against a bar of 10% and 69% for predicting no change", "least_change_taken_as_resolved": "17%"}}, "failed": {"Tauc gap, between like materials": "an error in a change of 29%, against a bar of 9% and 24% for predicting no change"}}, "remarks": ["Tauc's line is fitted to the cells' mean r²SCAN spectrum of independent electrons, raised by that much, where α is 100,000 to 400,000 cm⁻¹."], "density_g_per_cm3": {"mean": 4.792, "standard_error": 0.024, "cells": 6}, "youngs_modulus_gpa": {"mean": 19.551, "standard_error": 0.781, "cells": 6}, "refractive_index": {"mean": 3.014, "standard_error": 0.012, "cells": 4}, "static_dielectric_constant": {"mean": 19.244, "standard_error": 1.333, "cells": 3}, "tauc_gap_ev": {"mean": 1.347, "standard_error": 0.074, "cells": 4}, "mean_coordination": {"mean": 2.663, "standard_error": 0.014, "cells": 6}, "mean_bond_length_angstrom": {"mean": 2.519, "standard_error": 0.003, "cells": 6}, "formation_energy_ev_per_atom": {"mean": -0.204, "standard_error": 0.003, "cells": 6}, "reuss_lower_bound_on_youngs_modulus_gpa": 15.626, "neighbours": {"Ge": {"Ge": {"number": 0.076, "median_distance_angstrom": 2.548}, "Sb": {"number": 0.106, "median_distance_angstrom": 2.736}, "Se": {"number": 3.508, "median_distance_angstrom": 2.39}}, "Sb": {"Ge": {"number": 0.167, "median_distance_angstrom": 2.736}, "Sb": {"number": 0.238, "median_distance_angstrom": 2.927}, "Se": {"number": 2.655, "median_distance_angstrom": 2.646}}, "Se": {"Ge": {"number": 1.308, "median_distance_angstrom": 2.39}, "Sb": {"number": 0.63, "median_distance_angstrom": 2.646}, "Sn": {"number": 0.232, "median_distance_angstrom": 2.801}}, "Sn": {"Ge": {"number": 0.033, "median_distance_angstrom": 2.751}, "Sb": {"number": 0.033, "median_distance_angstrom": 3.062}, "Se": {"number": 2.733, "median_distance_angstrom": 2.801}}}, "spectrum": {"note": "Near and below the gap it includes the defect states that so fast a quench leaves.", "photon_energy_ev": [0.3, 0.8, 1.3, 1.8, 2.3, 2.8, 3.3, 3.8, 4.3], "epsilon_2": [0.0, 0.0, 0.734, 1.954, 4.977, 7.504, 9.351, 10.406, 10.82]}, "notes_on_the_results": {"remarks": ["Cell 2 gave no ions' response. The learned potential, which proposes the ions' moves, kept sliding into other minima.", "HSE06's highest filled and lowest empty levels at Γ, which may be a defect's, lie 1.30, 1.19, 1.07, 1.47 eV apart in the cells. It puts the six levels on each side of the gap 0.42 eV further apart, on average, than r²SCAN does.", "The cells' own indices are 2.986, 3.038, 3.028, 3.005, and those cells' mean density is 4.787 g/cm³."]}, "run_times": ["melt and quench on a learned NEP in LAMMPS, and an anneal on PET-MAD-S 1.6, 6 runs (100 atoms): 1,146 to 1,485 s each on 4 vCPUs (AMD EPYC).", "r²SCAN+rVV10 relaxation in VASP, 6 runs (100 atoms): 583 to 2,507 s each on 16 vCPUs (AMD EPYC, Intel Xeon).", "r²SCAN response to a field in VASP, 4 runs (100 atoms): 938 to 5,186 s each on 16 vCPUs (AMD EPYC, Intel Xeon).", "r²SCAN+rVV10 force constants in VASP, 3 runs (100 atoms): 486 to 627 s each on 16 vCPUs (AMD EPYC, Intel Xeon).", "r²SCAN+rVV10 elastic constants in VASP, 6 runs (100 atoms): 813 to 1,473 s each on 16 vCPUs (AMD EPYC, Intel Xeon).", "HSE06 levels in VASP, 4 runs (100 atoms): 172 to 303 s each on 16 vCPUs (AMD EPYC).", "r²SCAN optical spectrum in VASP, 4 runs (100 atoms): 363 to 506 s each on 16 vCPUs (AMD EPYC, Intel Xeon).", "r²SCAN+rVV10 force constants in VASP, with no result: 287 s on 16 vCPUs (AMD EPYC)."]}